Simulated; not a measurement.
{"series": "The residual resistivity of nitrides with Cl on sites of N, about 12 for each 100 of all the crystal's sites", "what_changes": "the host", "about": "These values are gathered from the members' own records, and the series may have further members that aren't given here. A pair of members is compared in the methods that have both. The methods disagree on it if two put it in opposite orders, each by more than any stated margin, and it's otherwise too close to tell if one is within that margin. Signs are counted likewise. A percentage is null where the mean size is within the margin. Agreement between methods doesn't show that they're right.", "quantities": [{"quantity": "the residual resistivity, in µΩ·cm", "methods_and_checks": ["The Kubo–Greenwood formula on plane-wave DFT in VASP, with our own extrapolation from an added scattering rate η to none, in three random supercells of about 200 sites, with their atoms at rest after relaxations by a learned potential and then PBEsol. The cells' scatter leaves a value unsure by several per cent or more, in all the methods alike, so close members' order is unsure. We didn't calculate whether a crystal would hold so much disorder. We compared about 680 of our results with about 3 defects for each 100 sites, in PBEsol, with the dilute limit by another method and program, which they needn't match exactly. In hosts with ample carriers, about 530 defects with no spin gave a median of 0.99 times that limit, with four fifths between 0.78 and 1.22 times, and all between 0.3 and 2.5. Another 70 weak scatterers, whose limit is under 5 µΩ·cm, gave 0.8 to 2.3 times, and 34 that were run with spin 0.2 to 1.9. In semimetals and other hosts with few carriers, 46 gave 0.1 to 3.3 times. That leaves out the cases that we call unresolved and ten whose guests lay in another place, and no larger amount was compared. The functionals share these errors, so their spread is no bound on them. This method narrowly passed its lab check on crystals. r²SCAN (or PBEsol, for three with moments) was off by a factor of 1.32 on average, where our limit for passing is 1.35, against the measured residual resistivities of 21 crystals with 2 to 26% of vacancies or solutes. It gave 0.6 to 1.3 times the measured value, but 3.5 times for one nitride whose perfect crystal is unstable. It put in the right order all ten pairs that differ only in amount, and whose measured values differ by over 20%. None had interstitials or exchanged atoms, and none was of NiAl, TiN, Ru, Mo, Rh or Ir."], "members": [{"member": "HfN (rock salt), with 12.0 for each 100 of all its sites, which is 24% of its N sites", "note": "In r²SCAN, PBEsol and LDA the cells differ so much that the value is over 15% unsure. In the relaxation up to 24% of a cell's atoms on sites moved by over 0.6 Å, so the lattice has partly rebuilt itself, and the name says only how it began. A cell changed its shape by 9%, which a film's surroundings might not allow. A relaxation stopped early, with forces of up to 0.36 eV/Å and pressures of up to 0.6 GPa.", "r²SCAN": 113.0, "PBEsol": 103.0, "LDA": 103.0}, {"member": "Mo2N (fcc metal with ordered N in half of its octahedral holes), with 12.0 for each 100 of all its sites, which is 36% of its N sites", "note": "Even with no defects, the shaken crystal's atoms ended 0.11 Å (rms) from the sites that another functional gave, so the host is unstable, or its structure depends on the functional. Its own distortion is in these values and in the perfect crystal's. Even the perfect crystal changed its shape by 3% as it relaxed, from the one that another functional gave, and so may no longer have the named structure. In the relaxation up to 61% of a cell's atoms on sites moved by over 0.6 Å, so the lattice has partly rebuilt itself, and the name says only how it began. A cell changed its shape by 11%, which a film's surroundings might not allow. A relaxation stopped early, with forces of up to 0.20 eV/Å and pressures of up to 0.5 GPa.", "r²SCAN": 159.0, "PBEsol": 149.0, "LDA": 148.0}, {"member": "Ta2N (anti-CdI2 type), with 12.1 for each 100 of all its sites, which is 36% of its N sites", "note": "In the relaxation up to 79% of a cell's atoms on sites moved by over 0.6 Å, so the lattice has partly rebuilt itself, and the name says only how it began. A cell changed its shape by 16%, which a film's surroundings might not allow. A relaxation stopped early, with forces of up to 0.33 eV/Å and pressures of up to 0.3 GPa.", "r²SCAN": 169.0, "PBEsol": 158.0, "LDA": 157.0}, {"member": "TaN (WC type), with 11.8 for each 100 of all its sites, which is 24% of its N sites", "note": "In r²SCAN, PBEsol and LDA the cells differ so much that the value is over 15% unsure. The perfect crystal should give zero, but gives 270 µΩ·cm in r²SCAN, 180 µΩ·cm in PBEsol and 180 µΩ·cm in LDA, as the fit can take low transitions between a crystal's own bands for scattering. So the method may not resolve this value, which could be much too high. The perfect crystal has few or slow carriers, which so few k-points sample poorly, so with few or weak defects the value may be off severalfold. In the relaxation up to 30% of a cell's atoms on sites moved by over 0.6 Å, so the lattice has partly rebuilt itself, and the name says only how it began. A cell changed its shape by 7%, which a film's surroundings might not allow. A relaxation stopped early, with forces of up to 0.52 eV/Å and pressures of up to 0.2 GPa.", "r²SCAN": 236.0, "PBEsol": 216.0, "LDA": 214.0}, {"member": "TaN (rock salt), with 12.0 for each 100 of all its sites, which is 24% of its N sites", "note": "Even with no defects, the shaken crystal's atoms ended 0.14 Å (rms) from the sites that another functional gave, so the host is unstable, or its structure depends on the functional. Its own distortion is in these values and in the perfect crystal's. In a test in PBEsol, a small cell of this perfect crystal distorted by itself, so part of the value may come from the host's own distortion. In the relaxation up to 65% of a cell's atoms on sites moved by over 0.6 Å, so the lattice has partly rebuilt itself, and the name says only how it began. A cell changed its shape by 16%, which a film's surroundings might not allow. A relaxation stopped early, with forces of up to 0.24 eV/Å and pressures of up to 0.2 GPa.", "r²SCAN": 278.0, "PBEsol": 252.0, "LDA": 250.0}, {"member": "TiN (rock salt), with 12.0 for each 100 of all its sites, which is 24% of its N sites", "r²SCAN": 121.0, "PBEsol": 114.0, "LDA": 114.0}, {"member": "W2N (fcc metal with ordered N in half of its octahedral holes), with 12.0 for each 100 of all its sites, which is 36% of its N sites", "note": "In our other runs this crystal has imaginary harmonic phonons in PBEsol, though those hadn't converged with their meshes, and the perfect supercell's atoms moved little here. In the relaxation up to 60% of a cell's atoms on sites moved by over 0.6 Å, so the lattice has partly rebuilt itself, and the name says only how it began. A cell changed its shape by 12%, which a film's surroundings might not allow. A relaxation stopped early, with forces of up to 0.42 eV/Å and pressures of up to 0.0 GPa.", "r²SCAN": 202.0, "PBEsol": 187.0, "LDA": 184.0}, {"member": "ZrN (rock salt), with 12.0 for each 100 of all its sites, which is 24% of its N sites", "r²SCAN": 83.4, "PBEsol": 77.0, "LDA": 76.7}], "agreement": {"margin": 2.0, "all methods": {"on_each_member's_sign": {"agree": 8, "disagree": 0}, "on_each_pair's_order": {"agree": 28, "disagree": 0}}, "PBEsol against r²SCAN": {"on_each_member's_sign": {"agree": 8, "disagree": 0}, "on_each_pair's_order": {"agree": 28, "disagree": 0}, "mean_difference": -13.2, "mean_absolute_difference_as_percent_of_the_mean_size": 7.7, "mean_absolute_difference_in_changes_between_members_as_percent_of_their_mean_size": 9.8}, "LDA against r²SCAN": {"on_each_member's_sign": {"agree": 8, "disagree": 0}, "on_each_pair's_order": {"agree": 28, "disagree": 0}, "mean_difference": -14.3, "mean_absolute_difference_as_percent_of_the_mean_size": 8.4, "mean_absolute_difference_in_changes_between_members_as_percent_of_their_mean_size": 11.2}}}]}